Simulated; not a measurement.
{"formula": "Ti2FeCoSb2", "space_group": "P-4m2", "property": "magnetocrystalline anisotropy and orbital moments", "method": {"name": "r²SCAN with spin–orbit coupling, in the projected form, by second variation, summed by tetrahedra", "program": "dft", "known_error": "On 20 ferromagnetic metals in our tests, given their measured structures and orders, it had the measured easy direction for 16 and the anisotropy constant within a factor of two for 10, but another order can reverse its sign. r²SCAN has no unique form for spins that can tilt. On 60 random magnets with small cells, in the DFT code but with smearing, older PAW data and coarser k-meshes, the spin–orbit part in its multicollinear form, which we trust less, differed from the projected form's by a median of 21%, and had the other sign for 6. In the projected form, second variation came within 10% of self-consistent runs for 56 of the 58 of those that had both."}, "notes": ["The anisotropy is for 0 K, and includes the dipolar energy. We haven't tested the orbital moments against measurements.", "The remaining notes are on the crystal's structure and ground state.", "r²SCAN puts the magnetic metals Cr, Fe and Co too low in energy beside many of their compounds, so one that has been made can seem unstable, most of all where that element is among its competing phases.", "r²SCAN can give a metal moments that are too large, or that the real one lacks, and can choose the wrong order."], "structure": {"cell": {"a": 4.178, "c": 5.93}, "sites": [["Ti", "2g", 0, 0.5, 0.2562], ["Fe", "1a", 0, 0, 0], ["Co", "1c", 0.5, 0.5, 0.5], ["Sb", "2g", 0, 0.5, 0.7517]], "relaxed_in": "r²SCAN", "starting_structure": "a calculated one from the Open Quantum Materials Database"}, "values": {"anisotropy_constant_MJ_per_m3": 0.17, "anisotropy_energy_meV_per_magnetic_atom": 0.11, "easy_axis": "c", "direction_is_clear_of_the_k_point_error": true, "orbital_moments_μB": {"spins along c": {"Ti": -0.006, "Fe": 0.048}, "spins along a": {"Ti": -0.008, "Fe": 0.05}}}, "ground_state": {"method": "r²SCAN", "program": "dft", "energy_above_hull_meV_per_atom": 28, "magnetic_order": "antiferromagnetic"}, "notes_on_the_results": {"notes": ["In the calculated order, spins are parallel out to 5.91 Å, and opposed in all of the Fe–Fe pairs at 5.93 Å and in all at 7.25 Å. The real crystal's pattern can be another.", "Spin–orbit coupling is added to the collinear state by second variation. In r²SCAN the spin moments within atomic spheres are Ti ±0.46, Fe ±1.85 μB. The magnetic atoms are taken to be those of Fe.", "The easy axis is c. Spins at right angles to it, along a, cost 0.111 meV per magnetic atom more, so K = 0.171 MJ/m³, to within about 0.026 from the k-points and how they are summed.", "In meV per magnetic atom, the energy along a less that along c is made of +0.083 from spin–orbit coupling in second variation with smearing, +0.034 from removing the smearing and −0.006 from the dipolar fields between the atoms (without a sample's shape). Half the change in each element's spin–orbit energy is Ti +0.010, Fe +0.009, Co +0.017, Sb +0.045. That splits what two elements cause together equally between them, and would add up to the first part if second order were exact.", "Orbital moments are means over a site's atoms, projected on orthogonalised (Löwdin) atomic orbitals, in second variation, and positive where parallel to the atom's spin.", "The dipolar part is summed over the spin density of the run without spin–orbit coupling. It leaves out each atom's field on itself, taking an atom to be all the points that lie nearest to it.", "In its projected form, r²SCAN sees the spin density only along the direction that is being tested, so a tilt of the spins away from that direction has no exchange field.", "The finest k-mesh has 1,600 points. The directions' energies are summed on it by tetrahedra, which have no smearing but converge more slowly with the k-mesh. The density, the spin and orbital moments and the elements' shares have a Gaussian smearing of 0.1 eV. The PAW data and the cutoff, of 561 eV, are the defaults of the DFT code."]}, "run_times": {"this_property": ["r²SCAN single point (12 atoms, 200 k-points, spin-polarised): 49 s on 4 vCPUs (Intel Xeon).", "NumPy and SciPy, dipolar sum over the spin density: 8 s on 4 vCPUs (Intel Xeon).", "r²SCAN single point with force-theorem magnetic anisotropy, continued from the converged state (12 atoms, 200 k-points, 1,600-point k-mesh for the non-self-consistent bands, spin-polarised): 4.2 min on 4 vCPUs (Intel Xeon).", "Together these used 21 vCPU-minutes."]}}